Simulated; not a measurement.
{"material": "A free film of tetragonal (P4₂/nmc) Hf0.5Zr0.5O2 with (112) faces, 8 layers of cations thick, at its crystal's own lattice, bare", "series": ["A free film of Hf0.5Zr0.5O2, about 1.5 nm thick, at its crystal's own lattice, bare. What changes is the phase and its face.", "A free film of a compound in the phase tetragonal (P4₂/nmc) with (112) faces, 8 layers of cations thick, at its crystal's own lattice, bare. What changes is the compound.", "A free film of Hf0.5Zr0.5O2 with faces that come from the fluorite cube's {110}, 8 layers of cations thick, at its crystal's own lattice, bare. What changes is the phase and its face.", "A free film of tetragonal (P4₂/nmc) Hf0.5Zr0.5O2 with (112) faces, at its crystal's own lattice, bare. What changes is the thickness.", "A free film of tetragonal (P4₂/nmc) Hf0.5Zr0.5O2 with (112) faces, 8 layers of cations thick, bare. What changes is the strain.", "A free film of tetragonal (P4₂/nmc) Hf0.5Zr0.5O2 with (112) faces, 8 layers of cations thick, at its crystal's own lattice, with both faces ended alike. What changes is the ending.", "A free film of tetragonal (P4₂/nmc) Hf0.5Zr0.5O2 with (112) faces, 8 layers of cations thick, at its crystal's own lattice, bare. What changes is the cell, in which a larger one allows more reconstructions."], "method": "Plane-wave PAW DFT in VASP 6.6.1, with static nuclei and a 600 eV cutoff, on a neutral periodic film of Hf8Zr8O32 with 14 Å of vacuum and a dipole correction. It was cut from the crystal's r²SCAN+rVV10 structure (indexed on a cell of 3.580, 3.580 and 5.181 Å at 90.0°, 90.0° and 90.0°), with a face of 5.062 × 7.243 Å at 90.0°. Hf and Zr fill alternate planes, which cross the film. Energies are on a 2×1 k-mesh that is shifted off Γ. Levels are on a 2×2 one with Γ, which can miss a band's edge, and so are HSE06's energies, as differences from r²SCAN+rVV10's. One-shot HSE06 is HSE06's energy and levels on r²SCAN+rVV10's orbitals, without self-consistency. There is no vibrational energy, substrate or electrode. The learned potential PET-MAD, with an electrostatic term of ours, relaxed 232 arrangements of a face on 1 cut between the layers of cations, with the inside held, and then 36 whole films. It also relaxed 28 starts made from the forms that like films take at another thickness or strain, in a smaller cell or in a like compound, or from its own with Hf and Zr exchanged. With steps from PET-MAD, r²SCAN+rVV10 relaxed 8 structures, and this is the lowest. The others ended +0.00, +0.00, +0.00, +0.01, +0.12, +0.71 and +0.80 eV from it. One that only DFT keeps may have little or no barrier against leaving its phase. No larger cell was searched, and no other phase unless this film or a like one fell into it. Every atom was free, with no symmetry. The other functionals' values are single points on that structure and on its crystal's. By our own marks, a film keeps its phase if at most a twentieth of its middle layers' bonds break, as few are new, and as vectors they lie within 0.3 Å of the crystal's on average, and keep 40% of the differences between their lengths. A bond that moves by over 1.2 Å counts as broken.", "known_errors": ["r²SCAN+rVV10's bare surface energies, as means over Wulff shapes, against 17 measured on oxides, nearly all by calorimetry on powders: 28% off on average (our mark is 25%), and 7 are too large in size; the changes between them are 79% off (mark 50%), and 37 of 49 go the right way. This missed our marks. The measurements disagree too: monoclinic ZrO2 has 3.45 J/m² by its heat of solution (Radha et al., 2009), and 1.93 by that of adsorbing water (Drazin and Castro, 2015).", "r²SCAN+rVV10's shifts of the outer atoms, against 18 from diffraction on TiO2, Al2O3, MgO and ZnO: 64% off on average (our mark is 40%), and 12 are too large in size; 16 of 18 have the right sign. This missed our marks.", "The crystals' ionisation energies in HSE06, one-shot or self-consistent, against 9 from photoemission on oxides and GaN: 7% off on average (our mark is 10%), and 3 are too large in size; the changes between them are 71% off (mark 50%), and 24 of 27 go the right way. This missed our marks.", "A search with twice the effort, from another seed, found a lower form, by over 0.02 J/m², in 0 of 40 bare films that keep their phase. The largest gain was 0.00 J/m², or 0% of their mean surface energy.", "The records give the forms so found, but a film with no such start may have missed as much.", "In PBEsol, Quantum ESPRESSO's energies for each area differ from VASP's by 1.1% on average, in 82 of our bare films.", "On average over the 306 of our bare Hf0.5Zr0.5O2 films that had both, one-shot HSE06 differs from self-consistent HSE06 by 0.2% in the energy for each area, +0.05 eV (+0.6%) in the ionisation energy and +0.13 eV (+2.4%) in the gap."], "doubts": ["Some of these results are doubtful; see the notes after them."], "thickness_at_the_crystal's_density_nm": 1.45, "r²SCAN+rVV10_phase": "Of the 96 bonds that its middle has as cut, it has broken 12, and it has made 0 new. As vectors they lie 0.57 Å from the crystal's, and have 110% of the differences between their lengths. The coordination there is 6.8. So it has left its phase, as it was cut. Of the compound's crystals that we calculated, each turned and strained to fit, the nearest to its middle is polar orthorhombic (Pca2₁), with the atoms a root-mean-square 0.09 Å off, and the next is non-polar orthorhombic (Pbcn), at 0.41 Å.", "energies": {"about": "The film's energy over that of its crystal, for the area of its two faces, so it's their mean.", "excess_energy_J_per_m2": {"r²SCAN+rVV10": 1.774, "r²SCAN": 1.525, "PBEsol": 1.417, "LDA": 1.635, "one-shot HSE06": 1.391, "HSE06": 1.393, "spread_as_percent_of_the_main_value": 22}, "the_compound's_usual_phase": "monoclinic (P2₁/c)", "the_film's_energy_over_that_phase's_crystal_meV_per_cation": {"r²SCAN+rVV10": 602.5, "r²SCAN": 550.3, "PBEsol": 512.0, "LDA": 552.6, "one-shot HSE06": 523.8, "HSE06": 523.4}, "its_own_crystal's_part_of_that_meV_per_cation": {"r²SCAN+rVV10": 94.9, "r²SCAN": 114.1, "PBEsol": 106.6, "LDA": 84.7, "one-shot HSE06": 125.9, "HSE06": 124.8}}, "r²SCAN+rVV10_stress": {"about": "The film's stress beyond its crystal's, as the mean of its two faces. It's positive where a face would shrink, and x is along the cell's first axis.", "excess_stress_N_per_m": {"xx": -2.87, "yy": -0.37, "xy": -0.03}}, "levels_eV": {"the_top's_vacuum_over_the_bottom's": {"r²SCAN+rVV10": 0.0, "r²SCAN": 0.0, "PBEsol": 0.0, "LDA": 0.0, "HSE06": -0.01}, "about_the_edges": "Against the vacuum beside each face. The film's own edges are its last filled and first empty levels, wherever in the film they lie.", "the_film's_own_edges": {"r²SCAN+rVV10": {"top": {"ionisation_energy": 5.84, "electron_affinity": 1.82}, "bottom": {"ionisation_energy": 5.84, "electron_affinity": 1.82}, "gap": 4.02}, "one-shot HSE06": {"top": {"ionisation_energy": 6.59, "electron_affinity": 1.37}, "bottom": {"ionisation_energy": 6.59, "electron_affinity": 1.37}, "gap": 5.22}, "HSE06": {"top": {"ionisation_energy": 6.51, "electron_affinity": 1.41}, "bottom": {"ionisation_energy": 6.52, "electron_affinity": 1.42}, "gap": 5.1}}}, "r²SCAN+rVV10_structure": {"about": "Coordinations are Hoppe's effective ones, with their weighted bond lengths. An anion's charge is Bader's, with its hydrogens'. A face's anions are those down to 1.2 Å under its outer layer of cations.", "space_group_within_0.05_A": "P2_1", "its_cut_leaves_two_like_faces": true, "the_crystal": {"coordination": 6.7, "bond_A": 2.15, "bader_charge_e": 2.68, "anions": ["8 O on 4 cations at 2.22 Å, -1.34 e"]}, "layers_of_cations_from_the_top": {"coordination": [5.3, 6.6, 6.9, 6.8, 6.8, 6.9, 6.6, 5.3], "bond_A": [2.068, 2.13, 2.134, 2.138, 2.138, 2.133, 2.131, 2.068], "bader_charge_e": [2.59, 2.66, 2.67, 2.67, 2.67, 2.67, 2.66, 2.59]}, "spacings_between_them_A": [1.302, 2.224, 1.489, 2.128, 1.489, 2.224, 1.302], "their_changes_from_the_crystal's_percent": [-28.1, 22.9, -17.7, 17.6, -17.8, 22.9, -28.1], "each_face's_anions_and_any_foreign_ones_inside": {"top": ["1 O on 2 cations at 2.00 Å, -1.26 e", "4 O on 3 cations at 2.11 Å, -1.31 e"], "bottom": ["1 O on 2 cations at 2.00 Å, -1.26 e", "4 O on 3 cations at 2.11 Å, -1.31 e"]}, "cell_A": [[5.062, 0.0, 0.0], [0.0, 7.243, 0.0], [0.0, 0.0, 27.1]], "fractional_positions": {"O": "0.7511 0.0888 0.7410; 0.3106 0.6924 0.7401; 0.2341 0.0763 0.7347; 0.8221 0.5757 0.7213; 0.3436 0.3629 0.6923; 0.7368 0.8643 0.6633; 0.8422 0.2553 0.6598; 0.2328 0.8574 0.6596; 0.7399 0.5664 0.6082; 0.3499 0.1758 0.6077; 0.2388 0.5538 0.6043; 0.8546 0.0572 0.5750; 0.3544 0.8456 0.5594; 0.7401 0.3500 0.5294; 0.2401 0.3344 0.5264; 0.8489 0.7259 0.5263; 0.3491 0.6552 0.4736; 0.7404 0.0468 0.4735; 0.2404 0.0312 0.4705; 0.8549 0.5356 0.4404; 0.3546 0.3240 0.4248; 0.7393 0.8274 0.3956; 0.8502 0.2054 0.3922; 0.2403 0.8149 0.3917; 0.7335 0.5241 0.3402; 0.3426 0.1259 0.3401; 0.2374 0.5171 0.3366; 0.8444 0.0186 0.3075; 0.3220 0.8057 0.2785; 0.7345 0.3052 0.2652; 0.8108 0.6894 0.2598; 0.2515 0.2925 0.2590", "Zr": "0.9864 0.3100 0.7256; 0.4828 0.6190 0.6759; 0.9839 0.8024 0.5968; 0.4882 0.0958 0.5368; 0.9884 0.2854 0.4631; 0.4842 0.5786 0.4031; 0.9835 0.7625 0.3240; 0.4870 0.0713 0.2743", "Hf": "0.0016 0.8499 0.7230; 0.4896 0.0956 0.6766; 0.9926 0.3270 0.5915; 0.4898 0.5785 0.5416; 0.9900 0.8027 0.4583; 0.4931 0.0542 0.4084; 0.9900 0.2859 0.3233; 0.5023 0.5316 0.2770"}}, "notes_on_the_results": {"doubts": ["This film has left the phase that it was cut from, so its values are those of what it became, and its energy for each area isn't that phase's surface energy. "]}, "run_times": ["a crystal's r²SCAN+rVV10 relaxation in VASP, with steps from PET-MAD, 5 runs (12 to 24 atoms): 246 to 776 s each on 16 vCPUs (AMD EPYC, Intel Xeon).", "a search of the faces with the learned potential PET-MAD, 2 runs (48 atoms): 271 to 272 s each on 16 vCPUs (Intel Xeon).", "a film's r²SCAN+rVV10 relaxation in VASP, with steps from PET-MAD, 14 runs (48 atoms): 244 to 2,304 s each on 16 vCPUs (AMD EPYC, Intel Xeon).", "relaxations with the learned potential PET-MAD, 3 runs (48 atoms): 68 to 135 s each on 8 vCPUs (AMD EPYC, Intel Xeon).", "a film's single points in VASP, in r²SCAN+rVV10, r²SCAN, PBEsol and the LDA, with Bader's charges by critic2 (48 atoms): 567 s on 16 vCPUs (AMD EPYC).", "a film's one-shot HSE06 single point in VASP, after one in r²SCAN+rVV10 (48 atoms): 950 s on 16 vCPUs (Intel Xeon).", "a film's HSE06 single point in VASP, after one in r²SCAN+rVV10 (48 atoms): 4,397 s on 32 vCPUs (AMD EPYC).", "a crystal's single points in VASP, in r²SCAN+rVV10, r²SCAN, PBEsol and the LDA, with Bader's charges by critic2 (12 atoms): 160 s on 8 vCPUs (Intel Xeon).", "a crystal's one-shot HSE06 single point in VASP, after one in r²SCAN+rVV10, 3 runs (12 atoms): 203 to 254 s each on 8 vCPUs (AMD EPYC).", "a crystal's HSE06 single point in VASP, after one in r²SCAN+rVV10, 3 runs (12 atoms): 899 to 1,123 s each on 32 vCPUs (AMD EPYC).", "a crystal's single points in VASP, in r²SCAN+rVV10, r²SCAN, PBEsol and the LDA, with Bader's charges by critic2, 2 runs (12 atoms): 192 to 322 s each on 16 vCPUs (AMD EPYC)."]}